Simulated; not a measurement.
{"formula": "Ca4Al6O13", "space_group": "I-43m", "property": "point defect", "of": {"defect": "O vacancy", "site": ["O", "2a", 0, 0, 0]}, "method": {"name": "DD-RSH-CAM supercell at one k-point, with the atoms held where r²SCAN left them after a search in PBEsol, and corrected for its size", "program": "VASP 6.6.1, with our DFT code for the band gap and the permittivities, and pydefect 0.10.1 for the correction", "known_error": "Seven anion vacancies' levels were 0.2 eV from measured ones on average."}, "notes": ["Charges from +2 to 0 were calculated, in a supercell of 92 atoms whose images lie 12.4 Å apart. There, at one mean-value k-point, away from Γ, VASP relaxed seven defect structures with PBEsol, and then, with r²SCAN, the best at each charge that the defect held. A relaxation stops, often at its first step in the second functional, once it is predicted to gain under 4 meV more in the first or 8 meV in the second, and that gain is counted. One that runs out of steps may have up to 50 meV left. The size correction (after Kumagai and Oba) uses a static permittivity of 6.4. Of two sites it is on the one that is lowest at a charge of +2, by 0.56 eV in PBEsol. Its other charges were started only there, and on another site its levels may differ.", "In our tests on nine oxides of Zn, Cd or main-group metals, DD-RSH-CAM's gap was always wider than the measured one, by 0.7 eV on average. So this gap may be too wide, and levels may lie nearer one edge or both than is given.", "The remaining notes are on the crystal's structure and ground state.", "The gap in r²SCAN is typically 20 to 30% too narrow, by our tests."], "caution": "Some of these results are doubtful; see the notes after them.", "values": {"host_band_gap_eV": 7.98, "stable_charges": [2, 1, 0], "further_charges_may_be_stable": true, "transition_levels": [{"charges": "+2/+1", "above_valence_band_eV": 3.5, "below_conduction_band_eV": 4.48}, {"charges": "+1/0", "above_valence_band_eV": 5.46, "below_conduction_band_eV": 2.52}]}, "structure": {"cell": {"a": 8.795}, "sites": [["Ca", "8c", 0.1538, 0.1538, 0.1538], ["Al", "12d", 0.25, 0.5, 0], ["O", "2a", 0, 0, 0], ["O", "24g", 0.1397, 0.1397, 0.4101]], "relaxed_in": "r²SCAN", "starting_structure": "a calculated one from the Materials Project"}, "ground_state": {"method": "r²SCAN", "program": "our DFT code", "energy_above_hull_meV_per_atom": 38, "magnetic_order": "none"}, "notes_on_the_results": {"notes": ["VASP then ran DD-RSH-CAM on three of the defect's structures and on the perfect cell, with the atoms held. Those are the states that were stable in r²SCAN or might become so, and the hybrid hasn't tested any other charge. The valence-band top is the perfect cell's highest level, moved by r²SCAN's step from its k-point to the true top, and the gap of 8.0 eV is DD-RSH-CAM's by our DFT code. DD-RSH-CAM's share of exact exchange falls from 100% at short range to 38% at long range, which is the inverse of the crystal's electronic permittivity, and is half way between at 0.4 Å.", "As the Fermi level rises through the gap, the defect's charge goes from +2 to +1, then 0. (+2/+1) lies 3.50 eV above the valence-band top and 4.48 eV below the conduction-band bottom. (+1/0) lies 5.46 eV above the valence-band top and 2.52 eV below the conduction-band bottom. No negative state was found to be stable in the gap.", "Counting from the valence-band top, the study from r²SCAN's energies, in HSE06's gap of 5.6 eV, has (+2/+1) at 1.68 eV; (+1/0) at 3.80 eV. That puts (+2/+1) 3.88 eV and (+1/0) 1.76 eV below HSE06's conduction-band bottom.", "At a charge of +2, its 4 nearest Ca (at first 2.34 Å away) move about 0.45 Å outwards. At a charge of +1, with one unpaired electron and 70% of the atoms' spin on four Ca, its 4 nearest Ca (at first 2.34 Å away) move about 0.25 Å outwards. At a charge of 0, its 4 nearest Ca (at first 2.34 Å away) move about 0.1 Å outwards.", "No run was made at a negative charge, since the search stops where PBEsol shows no level of the defect's own for more electrons, so such a state isn't ruled out.", "The remaining notes are on the crystal's structure and ground state.", "Learned potentials relaxed some other structures of this formula and put them higher, and DFT didn't calculate them, so one may still be lower."]}, "run_times": {"this_property": ["Our DFT code, r²SCAN DFPT permittivity and Born charges with their ground state (23 atoms, 3×3×3 k-mesh, further k-points of its own for the field's response): 14 s on 16 vCPUs (AMD EPYC).", "Our DFT code, RPA@r²SCAN dielectric matrix at one q-point with its ground state (23 atoms, 1 k-point, 1,419 empty bands, 150 eV screening cutoff): 22 s on 16 vCPUs (AMD EPYC).", "Our DFT code, DD-RSH-CAM single point (23 atoms, 3×3×3 k-mesh): 42 s on 16 vCPUs (AMD EPYC).", "Our DFT code, DD-RSH-CAM's screened stand-in single point with band energies (23 atoms, 3×3×3 k-mesh, bands at 1 k-point): 42 s on 16 vCPUs (AMD EPYC).", "Our DFT code, r²SCAN single point (23 atoms, 3×3×3 k-mesh): 8 s on 4 vCPUs (AMD EPYC).", "Our DFT code, HSE06 single point with band energies (23 atoms, 3×3×3 k-mesh, bands at 1 k-point): 30 s on 16 vCPUs (AMD EPYC).", "Our DFT code, r²SCAN single point with band energies (23 atoms, 4×4×4 k-mesh, bands at 4 k-points): 10 s on 4 vCPUs (AMD EPYC).", "Our DFT code, r²SCAN DFPT Γ-point phonons, permittivity and Born charges with their ground state (23 atoms, 3×3×3 k-mesh, further k-points of its own for the field's response): 35 s on 16 vCPUs (AMD EPYC).", "pydefect, finite-size charge corrections, 9 runs: 2 to 3 s each on 4 vCPUs, summing to 21 s.", "Its runs, timed or not, include those on the perfect crystal, and the semilocal search for the defect's structures."]}}